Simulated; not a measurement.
{"title": "On Co(0001) with an adatom, one Co atom takes 1 CO", "sort": "ligands on a metal's adatom", "process": "A model of a step in thermal atomic layer etching. Materials and reagents are varied systematically, so this pair needn't be a known or workable etch.", "surface": "Co(0001) with an adatom. The reacting atom is the added Co. It starts with 3 Co as neighbours.", "notation": "Each energy is that of its equation's right side less the left, so it's negative where energy is released. What isn't in square brackets is a gas.", "series": [{"series": "On metals with an adatom, a metal atom takes 1 CO", "what_changes": "the surface", "here": "Co(0001) with an adatom"}, {"series": "On Co(0001) with an adatom, one Co atom takes one CO after another", "what_changes": "their number", "here": 1}], "method": {"slab": "The slab was cut from the crystal at r²SCAN+rVV10's lattice, with 3 atomic layers, of which the lowest is held at the bulk's places. One further atom sits where the crystal would go on. For this record DFT relaxed all but the 25 held atoms of the slab's 76 (Co₇₆), in a periodic cell of 12.32 by 12.32 Å at 60° (1.31 nm²) that is 25 Å high.", "dft": "Plane-wave PAW DFT in our DFT code, with a cutoff of 570 eV (around which the plane waves fade out), a 3×3 mesh of k-points centred on Γ, Gaussian smearing of 0.1 eV and a dipole correction. Each gas is one molecule in a box, at the same cutoff. Structures were converged on r²SCAN+rVV10's own forces, to 0.03 eV/Å unless a doubt says otherwise, by our optimiser, in which a learned potential only chooses the next point. Each energy is then a single point with a search for lower electronic states, magnetic ones included. That search keeps the metal's magnetic order.", "search": "Each changed surface was searched with the potential PET-MAD-S 1.6, learned from r²SCAN without spin, with D3(BJ) added, in 144 relaxations from random starts, short hot dynamics and ligands placed anew. The lowest forms were then annealed and ranked again by a second learned potential, for further starts. Only forms in which every ligand is whole and bonded to the reacting atom, and no other metal atom has moved by over 1.6 Å, were counted. Each ligand also had to be no more than 0.3 Å further from the adatom than from the terrace, unless DFT left it with a short bond to the adatom. Molecules' shapes and spins were searched with the learned potential OrbMol-v2. DFT relaxed the lowest one or few of each, and its own lowest is given. A lower form may exist.", "crystal": "The bulk crystal is Co in the space group P6_3/mmc, relaxed in r²SCAN+rVV10, with a 22×22×12 mesh of k-points."}, "known_errors": ["This sort of step hasn't been checked against measurements on surfaces.", "A search with twice the effort and another seed led DFT to a form of one of the changed surfaces over 0.1 eV lower in 11 of 46 repeated cases (by up to 1.33 eV). Those repeats were made without any deeper search. On halides, slabs with 1.5 to 2.1 times the atoms changed 12 cases' energies by 0.076 eV on average (2.1% of their mean size), and by at most 0.22. VASP, on the same structures and where it found the same total moments, changed 26 cases' energies by 0.035 eV on average (1.3% of their mean size), and by at most 0.18. A finer k-mesh changed 24 cases' energies by 0.007 eV on average (0.2% of their mean size), and by at most 0.08.", "Molecules and crystals passed our check of the changes between like cases, against measured or tabulated enthalpies, which include the vibrations that these energies lack. r²SCAN+rVV10's mean errors, with their shares of the enthalpies' mean size, were 0.17 eV (5%) for 19 sublimations of halides, 0.10 eV (9%) for 13 gaseous dimers and adducts, 0.31 eV (33%) for 9 gas reactions that each exchange two to four F for Cl (half of it from InF₃ alone) and 0.33 eV (35%) for 4 reactions that form gaseous acetylacetonates. In the first two groups its values mostly lie above the enthalpies. On r²SCAN+rVV10's structures the four shares were 4, 8, 50 and 52% in HSE06-D3(BJ); 11, 10, 39 and 46% in rev-vdW-DF2; 43, 42, 41 and 53% in RPBE; 4, 5, 35 and 24% in ωB97M-V.", "No carbonyl was checked against measurements, and these methods may all bind CO far too strongly. The hybrids bind two CO to gaseous CoCl₂, NiCl₂ and CuCl 24 to 59% more weakly than r²SCAN+rVV10 does.", "Energies are electronic ones, extrapolated to no smearing, with no zero-point, thermal or entropy terms and no spin–orbit coupling. They hold for this slab and coverage, and the slab's size wasn't varied for this case.", "These are differences between minima. No barrier was calculated, nor any decomposition of the ligands, and each gas is the one written molecule, though some would condense or form larger ones."], "values": [{"quantity": "energy to take up the last ligand", "definition": "[the starting surface] + CO → [the surface with 1 CO on its Co atom]", "eV": {"r²SCAN+rVV10": -1.9, "rev-vdW-DF2": -1.76, "RPBE": -1.13}}, {"quantity": "energy for the atom to leave with its ligands", "definition": "[the surface with 1 CO on its Co atom] → [the surface without its Co atom] + Co(CO)", "eV": {"r²SCAN+rVV10": 4.27, "rev-vdW-DF2": 3.72, "RPBE": 2.79}, "agreement": "The 2 methods with dispersion agree on the sign, and span 0.55 eV, or 13% of r²SCAN+rVV10's value. RPBE, without dispersion, has the same sign as r²SCAN+rVV10."}, {"quantity": "energy of the whole removal from this site", "definition": "[the starting surface] + CO → [the surface without its Co atom] + Co(CO)", "eV": {"r²SCAN+rVV10": 2.37, "rev-vdW-DF2": 1.97, "RPBE": 1.67}, "agreement": "The 2 methods with dispersion agree on the sign, and span 0.40 eV, or 17% of r²SCAN+rVV10's value. RPBE, without dispersion, has the same sign as r²SCAN+rVV10."}, {"quantity": "energy of the whole removal from the bulk crystal", "definition": "[one Co atom's share of the bulk crystal] + CO → Co(CO)", "eV": {"r²SCAN+rVV10": 3.22, "rev-vdW-DF2": 3.04, "RPBE": 2.51}, "agreement": "The 2 methods with dispersion agree on the sign, and span 0.18 eV, or 6% of r²SCAN+rVV10's value. RPBE, without dispersion, has the same sign as r²SCAN+rVV10."}], "notes": ["With 1 CO, a ligand lies over 0.3 Å nearer to a terrace atom than to the adatom, but still has a bond to both.", "With 1 CO, a CO is bound side-on, by its O too."], "states": {"about": "All of these are r²SCAN+rVV10's, unless a key names another method. An atom's number is its place in the cell, and a bonded neighbour is any atom within about 1.3 times the sum of the covalent radii. Atoms' moments are Hirshfeld's. Where a molecule has no bound empty level, its LUMO is a state of its box. A d band's centre is taken from 10 eV below the Fermi level to 5 eV above. The dipole is the whole cell's, and is positive where its positive end is on top. Numbers differ from state to state. Positions are those of the reacting atom, its ligands and their bonded neighbours, or of the atoms around a vacancy, with the vacuum along +z.", "each": [{"state": "the starting surface", "formula": "Co₇₆", "bonded_neighbours_Å": {"Co76": "Co69 2.24, Co68 2.25, Co64 2.25"}, "bonds_that_tie_it_to_the_surface_Å": {"Co76": [2.24, 2.25, 2.25]}, "bader_charges_e": {"Co76": 0.11}, "moments_muB": {"cell": 134.24, "Co76": 2.3}, "work_function_eV": 4.73, "d_band_centres_from_the_fermi_level_eV": {"Co76": -2.08}, "cell's_moment_by_method_muB": {"r²SCAN+rVV10": 134.2, "rev-vdW-DF2": 128.9, "RPBE": 128.9}, "dipole_e_Å": 0.25, "positions_Å": "Co64 9.86 4.18 9.93; Co68 8.59 6.41 9.95; Co69 11.16 6.42 9.93; Co76 9.89 5.67 11.62"}, {"state": "the surface with 1 CO on its Co atom", "formula": "Co₇₆CO", "other_starts_relaxed_by_dft_lie_higher_by_eV": [0.42], "bonded_neighbours_Å": {"Co76": "O78 2.04, C77 2.17, Co64 2.25, Co69 2.28, Co65 2.54, Co68 2.78"}, "bonds_that_tie_it_to_the_surface_Å": {"Co76": [2.25, 2.28, 2.54, 2.78]}, "ligands'_bonds_to_metal_atoms_Å": ["CO: C77–Co68 2.01, C77–Co69 2.07, C77–Co73 1.86, C77–Co76 2.17, O78–Co76 2.04"], "rise_from_its_starting_place_Å": 0.1, "bader_charges_e": {"Co76": 0.41, "C77": 0.38, "sum over the ligands": -0.78}, "moments_muB": {"cell": 133.44, "Co76": 2.07, "C77": -0.12}, "work_function_eV": 4.91, "d_band_centres_from_the_fermi_level_eV": {"Co76": -1.81}, "cell's_moment_by_method_muB": {"r²SCAN+rVV10": 133.4, "rev-vdW-DF2": 127.1, "RPBE": 127.5}, "dipole_e_Å": 0.12, "positions_Å": "Co64 9.80 4.15 9.88; Co65 12.28 4.28 10.08; Co68 8.67 6.34 10.08; Co69 11.16 6.44 9.92; Co73 9.85 8.52 10.07; Co76 10.57 5.17 11.73; C77 9.92 7.21 11.39; O78 10.04 6.94 12.59"}, {"state": "CO", "formula": "CO", "bader_charges_e": {"C1": 1.21}}, {"state": "the surface without its Co atom", "formula": "Co₇₅", "moments_muB": {"cell": 129.37}, "work_function_eV": 5.03, "dipole_e_Å": -0.01}, {"state": "Co(CO)", "formula": "CoCO", "other_starts_relaxed_by_dft_lie_higher_by_eV": [0.0], "bonded_neighbours_Å": {"Co1": "C2 1.67"}, "bader_charges_e": {"Co1": 0.27, "C2": 0.91}, "moments_muB": {"molecule": 1.0, "Co1": 1.12}, "homo_lumo_gap_eV": {"r²SCAN+rVV10": 1.9}, "positions_Å": "Co1 7.22 8.98 8.56; C2 8.17 7.79 7.88; O3 8.83 6.96 7.41"}]}, "run_times": ["r²SCAN+rVV10 relaxation in our DFT code, with the learned potential PET-OMat choosing the steps, 2 runs (75 to 76 atoms): 1,879 to 3,106 s each on 32 vCPUs (AMD EPYC, Intel Xeon).", "r²SCAN+rVV10 single point in our DFT code, with a search for lower electronic states, 6 runs (75 to 78 atoms): 551 to 1,557 s each on 32 vCPUs (AMD EPYC, Intel Xeon).", "rev-vdW-DF2 single point in our DFT code, with a search for lower electronic states, 3 runs (75 to 78 atoms): 205 to 386 s each on 32 vCPUs (AMD EPYC, Intel Xeon).", "RPBE single point in our DFT code, with a search for lower electronic states, 3 runs (75 to 78 atoms): 283 to 502 s each on 32 vCPUs (Intel Xeon).", "search for low forms with the learned potential PET-MAD and D3(BJ), 2 runs (75 to 78 atoms): 746 to 1,083 s each on 16 vCPUs (AMD EPYC, Intel Xeon).", "r²SCAN+rVV10 relaxation in our DFT code, with the learned potential PET-MAD choosing the steps, 4 runs (78 atoms): 1,303 to 3,030 s each on 32 vCPUs (AMD EPYC, Intel Xeon).", "anneals by molecular dynamics, and relaxations with a learned potential, and not DFT, 2 runs (75 to 78 atoms): 47 to 81 s each on one shared H100.", "search for a molecule's low forms with the learned potential OrbMol-v2, 2 runs (3 atoms): 7 to 28 s each on 8 vCPUs (AMD EPYC).", "r²SCAN+rVV10 relaxation of a molecule in our DFT code, with the learned potential OrbMol-v2 choosing the steps, 3 runs (2 to 3 atoms): 11 to 236 s each on 16 vCPUs (AMD EPYC).", "r²SCAN+rVV10 single point of a molecule in our DFT code, with a search for lower electronic states, 3 runs (2 to 3 atoms): 36 to 178 s each on 8 vCPUs (AMD EPYC).", "rev-vdW-DF2 single point of a molecule in our DFT code, with a search for lower electronic states, 2 runs (2 to 3 atoms): 18 to 85 s each on 8 vCPUs (AMD EPYC).", "RPBE single point of a molecule in our DFT code, with a search for lower electronic states, 2 runs (2 to 3 atoms): 11 to 33 s each on 8 vCPUs (AMD EPYC).", "r²SCAN+rVV10 single point of the bulk crystal in our DFT code, with a search for lower electronic states (2 atoms): 6 s on 16 vCPUs (AMD EPYC).", "rev-vdW-DF2 single point of the bulk crystal in our DFT code, with a search for lower electronic states (2 atoms): 6 s on 16 vCPUs (AMD EPYC).", "RPBE single point of the bulk crystal in our DFT code, with a search for lower electronic states (2 atoms): 4 s on 16 vCPUs (AMD EPYC)."]}